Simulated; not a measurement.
{"formula": "ScHfN2", "space_group": "P6_3/mmc", "property": "band gap", "method": {"name": "HSE06, without phonons or spin–orbit coupling", "program": "dft", "known_error": "In our tests HSE06 closed several narrow gaps, of up to 0.3 eV, and an optical one of 0.75 eV. A zero can also be false where the real crystal has a lower symmetry."}, "notes": ["The calculation keeps the crystal's symmetry, so it could miss a gap that needs orbitals or charges to order, or atoms to pair."], "values": {"band_gap_eV": 0.0}, "structure": {"cell": {"a": 3.174, "c": 10.605}, "sites": [["Sc", "2c", "1/3", "2/3", 0.25], ["Hf", "2a", 0, 0, 0], ["N", "4f", "1/3", "2/3", 0.6184]], "relaxed_in": "r²SCAN", "starting_structure": "a calculated one from the Alexandria database"}, "ground_state": {"method": "r²SCAN", "program": "dft", "energy_above_hull_meV_per_atom": 81, "band_gap_eV": 0.0, "band_gap_with_spin_orbit_eV": 0.0, "magnetic_order": "none"}, "notes_on_the_results": {"notes": ["The remaining notes are on the crystal's structure and ground state.", "The crystal lies 81 meV per atom above another structure of this formula, one from Alexandria in space group R-3m."]}, "run_times": {"this_property": ["HSE06 single point with band energies (8 atoms, 243 k-points, bands at 4 k-points): 37 s on 16 vCPUs (AMD EPYC)."]}}